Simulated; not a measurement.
{"property": "adsorption energy", "adsorbate": "AlMe2(OiPr)", "adsorbate_name": "isopropoxodimethylaluminium", "adsorbate_formula": "C5H13AlO", "surface": "bare NiAl(110)", "series": ["Adsorption of compounds of Al on bare NiAl(110), changing the ligands", "Adsorption of AlMe2(OiPr) on bare silicides and aluminides, changing the compound"], "definition": "The energy of the slab with one adsorbate, less those of the relaxed clean slab and the free adsorbate, so that a negative one means binding. It has no zero-point, thermal or spin–orbit term.", "method": "Plane-wave PAW DFT, with a dipole correction and Gaussian smearing of 0.2 eV, extrapolated to none. r²SCAN+rVV10 relaxed the slabs at a cutoff of 570 eV with a shifted 2×2 mesh, and their energies are single points with a Γ-centred 3×3 mesh. rev-vdW-DF2 and vdW-DF2 each relaxed the lowest structure and its references again, with no search of its own (so a looser form may be lower in it) and with the slab scaled to its own lattice, at 510 eV (570 for vdW-DF2). The free adsorbate is in a box, at Γ with 0.01 eV of smearing, relaxed from a conformer that the learned potential OrbMol chose. The DFT code's cutoffs are the middle of a smooth edge, and its single points have its search for lower electronic states. The slab's runs have no spin.", "slab": "The slab was cut from the bulk crystal, with 4 atomic layers. The lowest 2 are held at the bulk's places. Its cell has 32 Ni and 32 Al, and one adsorbate on one side, which is 1.08 per nm².", "search": "The learned potential PET-MAD with D3 and another learned potential proposed poses from 240 starts and 48 further moves. DFT took a few steps in 10 trials, and went on to relax 4. The search was for the whole molecule, and didn't look for its reactions, whose products may lie much lower. Starts were put in contact, so a barrier may lie between the gas and a structure here.", "known_errors": "Against 16 measured energies of NH₃ and small organic molecules on Cu, Ag, Au and Pt, r²SCAN+rVV10 failed our check. It missed them by 0.22 eV on average (31% of their mean), always binding too strongly, and changes between like cases by 0.22 eV (42%). The other methods' errors in the energies were 11% in rev-vdW-DF2, 34% in vdW-DF2 and 55% in RPBE (4 cases). None of those adsorbates had Al. Against the RPA on its own structures, on Cu, Ru, Mo and TiN, r²SCAN+rVV10 bound molecules more strongly by 0.42 eV on average (44%, in 38 cases), and atoms and radicals by 0.45 eV (12%, in 17). rev-vdW-DF2 did so by 21% and 13%. In 70 random cases, two searches that were at least as thorough as this one differed by over 0.05 eV in five (by up to 1.2 eV, or about 50%), and in a sixth only one of them found a minimum with the molecule whole. So a lower structure is missed in a few per cent or more. In 25 cases, 1.3 to 2 times the area moved the energy by 0.02 eV on average (1%), and 0.19 at most. On ten metallic faces two more held layers moved CO's and O's energies by 0.06 eV on average (2%), and by 0.13 at most.", "notes": ["The energies count from a single molecule, but its vapour can be largely dimers or larger clusters, from which it would bind less strongly."], "adsorption_energy_eV": {"r²SCAN+rVV10": -2.08, "rev-vdW-DF2": -1.88, "vdW-DF2": -1.36}, "agreement": "The 3 functionals agree on the sign. They span 0.72 eV, or 35% of r²SCAN+rVV10's value.", "log10_of_the_desorption_rate_per_s": {"about": "Only an estimate, which takes the binding energy for the barrier. Its prefactor of 1e16 per second is assumed, and could be off by two or three powers of ten. Each 0.1 eV of error in the energy is about another, and r²SCAN+rVV10 mostly binds too strongly, so the true rate is probably higher, and may lie outside the range. A reaction may come first.", "150 °C": {"r²SCAN+rVV10": -9, "range_over_the_functionals": [-9, 0]}, "300 °C": {"r²SCAN+rVV10": -2, "range_over_the_functionals": [-2, 4]}}, "in_r²SCAN+rVV10": {"geometry": {"about": "A bond here is a distance within 0.4 Å of the sum of two covalent radii, or 0.3 Å with H.", "binding": "Its O is bonded to 1 Al of the surface; its Al is bonded to 1 Ni of the surface.", "bonds_to_the_surface": {"adsorbate O (which had bonds to 1 C and 1 Al) to surface Al": {"ang": [1.84], "bond_index_ICOBI": [0.45]}, "adsorbate Al (which had bonds to 2 C and 1 O) to surface Ni": {"ang": [2.56], "bond_index_ICOBI": [0.27]}}, "height_of_its_lowest_O_over_the_outermost_Al_and_Ni_ang": 2.14, "its_most_changed_bonds_free_and_adsorbed_ang": {"Al–O": [[1.698, 1.864]], "Al–C": [[1.94, 1.985], [1.949, 1.973]], "C–O": [[1.416, 1.46]]}, "largest_move_in_the_slab_but_for_H_ang": {"Al": 0.22}, "shortest_distance_to_its_periodic_images_ang": 4.19}, "parts_of_the_energy_eV": {"straining_the_slab": 0.13, "straining_the_adsorbate": 1.16, "between_its_periodic_images_without_the_slab": -0.02, "joining_the_two_in_those_shapes": -3.35}, "rVV10's_term_within_the_whole_eV": -0.56, "bader_charges_e": {"net_on_the_adsorbate's_atoms": -0.2, "at_its_closest_bonds_before_and_after": {"adsorbate O (which had bonds to 1 C and 1 Al)": [-1.43, -1.5], "surface Al": [1.51, 1.94], "adsorbate Al (which had bonds to 2 C and 1 O)": [2.4, 2.32], "surface Ni": [-1.81, -2.26]}}, "dipole_of_the_free_adsorbate_debye": 0.88, "work_function_clean_and_covered_eV": [4.87, 4.43], "d_band_centre_of_the_clean_site_from_the_fermi_level_eV": {"Ni": -1.65}, "other_relaxed_structures": [{"binding": "Its O is bonded to 1 Al of the surface; its Al is bonded to 1 Ni of the surface.", "closest_bonds": ["adsorbate O (which had bonds to 1 C and 1 Al) to surface Al, 1.85 Å", "adsorbate Al (which had bonds to 2 C and 1 O) to surface Ni, 2.56 Å"], "energy_from_the_same_zero_eV": -2.02}], "structure": {"about": "In Å, from the slab's nearest atom, with z along the outward normal.", "cell_ang": [[11.43, 0.0, 0.0], [-5.715, 8.082, 0.0], [0.0, 0.0, 30.0]], "adsorbate": ["Al -0.72 1.96 2.07", "C 0.61 3.18 2.89", "H 0.45 4.24 2.67", "H 1.65 2.95 2.60", "H 0.54 3.08 3.98", "C -2.41 1.89 3.08", "H -2.95 2.84 3.00", "H -2.20 1.74 4.15", "H -3.10 1.10 2.76", "C -0.90 -1.42 3.34", "C 0.35 -0.76 2.81", "C 1.21 -0.12 3.89", "O -0.01 0.26 1.83", "H -0.62 -2.23 4.02", "H -1.48 -1.85 2.52", "H -1.52 -0.71 3.88", "H 0.95 -1.49 2.26", "H 2.08 0.38 3.45", "H 0.64 0.61 4.46", "H 1.56 -0.89 4.58"], "nearest_atoms_of_the_slab": ["Al 0.00 0.00 0.00", "Ni -1.39 2.08 -0.41", "Ni 1.45 -2.00 -0.43", "Al -0.01 4.08 -0.22", "Ni -1.45 -1.99 -0.44", "Ni 1.44 2.06 -0.44", "Al -2.87 0.05 -0.26", "Al 2.87 4.07 -0.23", "Al -2.85 4.07 -0.23", "Al 2.88 0.03 -0.24", "Ni -4.31 2.06 -0.43", "Al 0.00 -4.00 -0.23", "Ni 1.44 6.09 -0.42"]}}, "as_the_other_functionals_relaxed_it": {"rev-vdW-DF2": {"lattice_longer_by_percent": 0.8, "bond_from_its_O_to_Al_ang": 1.86}, "vdW-DF2": {"lattice_longer_by_percent": 2.8, "bond_from_its_O_to_Al_ang": 1.88}}, "orbital_levels_from_the_vacuum_eV": {"about": "An empty level within 1.2 eV of the vacuum is left out.", "r²SCAN+rVV10": {"free_adsorbate": {"highest_filled": -6.43}}}, "runs_below": "They are those on the slab with its adsorbate, and any that ran out of memory. The references' had like inputs, and are left out with their warnings. The first steps were stopped after six on purpose, which the DFT code can call a failure.", "run_times": ["run in the DFT code that needed more memory: 39 s on 8 vCPUs (AMD EPYC).", "relaxations with a learned potential, and not DFT (84 atoms): 43 s on one shared H100.", "search for poses with the learned potential PET-MAD-S 1.6.0 and D3 (84 atoms): 734 s on 16 vCPUs (Intel Xeon).", "r²SCAN+rVV10 first steps from several poses in the DFT code, 3 runs (84 atoms): 338 to 1,288 s each on 8 vCPUs (AMD EPYC, Intel Xeon).", "r²SCAN+rVV10 relaxation, 4 runs (84 atoms): 382 to 567 s each on 8 vCPUs (AMD EPYC).", "r²SCAN+rVV10 single point, 2 runs (84 atoms): 448 to 465 s each on 8 vCPUs (AMD EPYC, Intel Xeon).", "rev-vdW-DF2 relaxation (84 atoms): 166 s on 8 vCPUs (AMD EPYC).", "rev-vdW-DF2 single point (84 atoms): 90 s on 8 vCPUs (Intel Xeon).", "vdW-DF2 relaxation (84 atoms): 322 s on 8 vCPUs (AMD EPYC).", "vdW-DF2 single point (84 atoms): 274 s on 8 vCPUs (Intel Xeon)."]}